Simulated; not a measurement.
{"formula": "CaPdZn3", "space_group": "Cmcm", "property": "relaxed structure and formation energy", "method": {"name": "r²SCAN", "program": "dft", "known_error": "On alloys and other crystals with few anions or none in our tests, it missed measured formation enthalpies by 0.05 eV per atom and volumes by 1.5% on average. Its competing phases and elements may have used any of our builds. Put on one zero, their energies agreed within 0.13 meV per atom in nine of ten, but about one magnetic run in fifty ended in another state."}, "notes": ["A learned potential took the relaxation's first steps, and DFT finished it. No distortion of lower symmetry was looked for, except any that an order of spins or orbitals brings, so the crystal may be unstable against one.", "The hull is built from a list of measured and predicted phases of these elements, in the same method. Most of those were relaxed by a learned potential and then loosely by DFT, which in a few left the potential's cell as it was.", "In our tests the cohesive energies of 22 transition metals missed by 0.4 eV per atom on average, and a compound carries its elements' errors in proportion.", "The states at the Fermi level are averaged over about 0.1 eV.", "A label such as Zn1 counts that element's sites, in the structure's order.", "The formation energy is relative to fcc Ca, fcc Pd (ferromagnetic in r²SCAN, unlike the real metal; the moments lower that metal by about 10 meV per Pd atom) and hcp Zn.", "Our list of phases has no other structure of this formula, so none was compared."], "values": {"formation_energy_eV_per_atom": -0.38, "energy_above_hull_meV_per_atom": 94, "cohesive_energy_eV_per_atom": 2.5, "band_gap_eV": 0.0, "states_at_fermi_level_per_eV_per_atom": 0.48, "unenhanced_sommerfeld_coefficient_mJ_per_K2_per_mol_of_atoms": 1.12, "density_g_per_cm3": 6.21, "volume_Å3_per_atom": 18.33, "magnetic_order": "none", "dimensions_of_bonding": 3, "is_polar": false, "nearest_neighbours_Å": {"Zn–Zn": 2.49, "Pd–Zn": 2.58, "Ca–Zn": 3.01}, "neighbours": {"Ca": "12 Zn at 3.01 to 3.67 Å, 4 Pd at 3.38 Å and 2 Ca at 3.67 Å", "Pd": "6 Zn (4 at 2.58 and 2 at 2.62 Å), 2 Pd at 2.70 Å and 4 Ca at 3.38 Å [icosahedron]", "Zn1": "6 Zn (2 at 2.49 and 4 at 3.06 Å), 2 Pd at 2.62 Å and 2 Ca at 3.01 Å", "Zn2": "5 Zn at 2.49 to 3.06 Å, 2 Pd at 2.58 Å and 4 Ca (2 at 3.12, 1 at 3.29 and 1 at 3.33 Å)"}, "lowest_mixture_of_other_formulas": [{"formula": "CaPd2Zn3", "space_group": "P6/mmm", "share_of_atoms": 0.6, "formation_energy_eV_per_atom": -0.596, "structure_is_by_analogy": true}, {"formula": "CaZn5", "space_group": "P6/mmm", "share_of_atoms": 0.2, "formation_energy_eV_per_atom": -0.263, "structure_is_from": "the Materials Project"}, {"formula": "CaZn2", "space_group": "Imma", "share_of_atoms": 0.2, "formation_energy_eV_per_atom": -0.318, "structure_is_from": "the Materials Project"}], "energy_above_that_mixture_meV_per_atom": 94}, "structure": {"cell": {"a": 5.68, "b": 11.95, "c": 5.401}, "sites": [["Ca", "4c", 0, 0.3958, 0.25], ["Pd", "4a", 0, 0, 0], ["Zn", "4c", 0, 0.8121, 0.25], ["Zn", "8g", 0.2375, 0.1447, 0.25]], "relaxed_in": "r²SCAN", "before_relaxation": {"source": "a calculated one from the Alexandria database", "space_group": "Cmcm", "cell": {"a": 5.72, "b": 12.116, "c": 5.485}, "sites": [["Ca", "4c", 0, 0.3971, 0.25], ["Pd", "4a", 0, 0, 0], ["Zn", "4c", 0, 0.8131, 0.25], ["Zn", "8g", 0.2396, 0.1445, 0.25]]}}, "notes_on_the_results": {"notes": ["No lower state came from starting with parallel spins."]}, "run_times": {"relaxation_and_ground_state": ["The learned potential PET-MAD, first guess at the structure, which DFT may not use (10 atoms): 10 s on 4 vCPUs (AMD EPYC).", "r²SCAN single point, 5 runs (10 atoms): from 11 s (200 k-points, light settings) to 31 s (504 k-points) on 4 vCPUs (Intel Xeon), summing to 2.0 min.", "r²SCAN relaxation (10 atoms, 200 k-points, 5 steps): 5 s on 16 vCPUs (AMD EPYC).", "r²SCAN single point with band energies (10 atoms, 256 k-points, bands at 211 k-points): 23 s on 16 vCPUs (Intel Xeon).", "Together these used 16 vCPU-minutes."]}}